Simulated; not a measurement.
{"formula": "RbAgThCl6", "space_group": "P-31c", "property": "electric field gradients and quadrupole couplings", "method": {"name": "r²SCAN+rVV10", "program": "dft", "known_error": "In our tests on 74 crystals, 83 quadrupole couplings of various elements lay typically 10% from the measured ones, and within 25% four times in five, though small ones can be far off."}, "notes": ["The gradients are for atoms at rest. Vzz is the tensor's principal value of largest size. A coupling is the size of eQVzz/h, for the isotope's tabulated quadrupole moment Q (Stone, IAEA, INDC(NDS)-0833, 2021).", "Spin–orbit coupling is left out, which can move the gradients at and beside Th. In our tests it moved some heavy elements' by next to nothing, and Bi's in Bi₂Se₃ by over half.", "We haven't compared a gradient at Th with measurement, so the known error doesn't cover it.", "The remaining notes are on the crystal's structure and ground state.", "r²SCAN+rVV10 puts Cu's and Ag's filled d levels too high, so such a compound's gap is typically 1 to 2 eV too narrow, and can close.", "With spin–orbit coupling a gap in r²SCAN+rVV10 is usually too narrow, so it needn't be nearer the real one than the gap without."], "structure": {"cell": {"a": 6.905, "c": 14.572}, "sites": [["Rb", "2b", 0, 0, 0], ["Ag", "2c", "1/3", "2/3", 0.25], ["Th", "2d", "2/3", "1/3", 0.25], ["Cl", "12i", 0.0057, 0.3628, 0.6417]], "relaxed_in": "r²SCAN+rVV10", "starting_structure": "a calculated one from the Alexandria database"}, "values": {"sites": {"Rb": {"Vzz_1e21_V_per_m2": -1.81, "asymmetry": 0.0, "isotope": "87Rb", "quadrupole_coupling_size_MHz": 5.83, "highest_NQR_line_MHz": 2.92}, "Ag": {"Vzz_1e21_V_per_m2": 0.007, "asymmetry": 0.0}, "Th": {"Vzz_1e21_V_per_m2": -5.22, "asymmetry": 0.0, "isotope": "229Th", "quadrupole_coupling_size_MHz": 392, "highest_NQR_line_MHz": 118}, "Cl": {"Vzz_1e21_V_per_m2": -3.42, "asymmetry": 0.13, "Vzz_axis": "at 88° to its shortest bond (to Th)", "isotope": "35Cl", "quadrupole_coupling_size_MHz": 6.77, "highest_NQR_line_MHz": 3.39}}}, "ground_state": {"method": "r²SCAN+rVV10", "program": "dft", "energy_above_hull_meV_per_atom": 67, "magnetic_order": "none"}, "notes_on_the_results": {"notes": ["Among the atoms of Cl, Vzz lies along 6 different directions.", "By Löwdin's projections, Cl's p orbital along the axis of Vzz holds 1.88 electrons, and the two across it 1.80 each on average. These counts move charge from anions to cations, so they compare only between sites with like neighbours, and to about 0.03 electron. In our tests an imbalance of under 0.2 electron followed the gradient poorly."]}, "run_times": {"this_property": ["r²SCAN+rVV10 single point with electric field gradients (18 atoms, 75 k-points): 10 s on 16 vCPUs (AMD EPYC).", "r²SCAN+rVV10 single point (18 atoms, 75 k-points): 9 s on 16 vCPUs (AMD EPYC).", "Together these used 5.1 vCPU-minutes."]}}